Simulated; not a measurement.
{"formula": "Ga2GeO5", "space_group": "Pnnm", "property": "phonon spectrum", "method": {"name": "harmonic phonons by finite displacements in r²SCAN", "program": "The DFT code for the forces and phonopy 4.13 for the interpolation, with our own scripts for the force constants and sums", "known_error": "In our tests of r²SCAN on insulators without moments, the highest optical frequency at Γ, without any longitudinal shift, was typically 1.3% from the measured one (91 crystals) and the entropy at 298 K 1.2% (62), with nine in ten within about 6 and 4%, but one soft polar mode was 30% too low."}, "notes": ["The force constants are from frozen waves at 8 distinct wavevectors, on a superlattice that is at least 11 Å across.", "The LO–TO splitting is from Born charges and ε∞ found by perturbation theory with r²SCAN.", "The sums over the modes are given whether or not the crystal survives to each temperature, and leave out anharmonicity and thermal expansion.", "An instability between the calculated wavevectors could be missed, as could a weak one to a uniform strain.", "The Debye temperature is that of a Debye spectrum with the same mean frequency, and can lie far from the usual one, which rests on the sound waves.", "The dispersion's lines are in the reciprocal axes of the conventional cell, and run from Γ up to the wave that doubles the primitive cell. A point with * is interpolated, which is least sure for the lowest branches, and can make a real mode imaginary. At ζ = 0 the longitudinal modes have their shift for that direction. Only the lowest and the highest modes are listed, and … stands for the rest.", "Wavevectors q are in the reciprocal axes of the conventional cell.", "The remaining notes are on the crystal's structure and ground state.", "The gap in r²SCAN is typically 20 to 30% too narrow, by our tests."], "caution": "Some of these results are doubtful; see the notes after them.", "values": {"has_imaginary_modes": null, "highest_frequency_cm-1": 948, "optical_frequencies_at_gamma_cm-1": [23, 91, 103, 104, 116, 118, 123, 124, 127, 140, 148, 153, 166, 174, 177, 180, 181, 183, 188, 194, 196, 202, 212, 219, 222, 224, 247, 248, 254, 254, 261, 267, 269, 271, 274, 279, 285, 298, 301, 304, 306, 314, 318, 324, 329, 343, 350, 360, 373, 376, 387, 388, 392, 394, 433, 435, 464, 466, 477, 481, 484, 485, 504, 512, 531, 553, 557, 569, 571, 575, 597, 610, 611, 651, 670, 700, 701, 743, 745, 754, 755, 755, 755, 782, 796, 801, 815, 820, 824, 826, 846, 933, 948], "frequencies_at_zone_boundary_cm-1": {"q = (1/2, 0, 0)": [48, 48, 78, 78, 80, 80, 99, 99, 116, 116, 132, 132, 133, 133, 162, 162, 163, 163, 175, 175, 188, 188, 205, 205, 208, 208, 228, 228, 240, 240, 249, 249, 250, 250, 266, 266, 279, 279, 280, 280, 298, 298, 310, 310, 322, 322, 339, 339, 354, 354, 367, 367, 385, 385, 391, 391, 421, 421, 451, 451, 467, 467, 487, 487, 492, 492, 534, 534, 549, 549, 569, 569, 605, 605, 611, 611, 663, 663, 725, 725, 744, 744, 755, 755, 755, 755, 799, 799, 811, 811, 829, 829, 836, 836, 941, 941], "q = (0, 1/2, 0)": [66, 66, 75, 75, 94, 94, 108, 108, 115, 115, 133, 133, 142, 142, 146, 146, 148, 148, 174, 174, 188, 188, 191, 191, 208, 208, 219, 219, 241, 241, 257, 257, 261, 261, 273, 273, 279, 279, 286, 286, 298, 298, 301, 301, 328, 328, 329, 329, 350, 350, 362, 362, 390, 390, 391, 391, 414, 414, 449, 449, 466, 466, 487, 487, 490, 490, 536, 536, 557, 557, 569, 569, 605, 605, 639, 639, 660, 660, 700, 700, 739, 739, 754, 754, 755, 755, 792, 792, 818, 818, 827, 827, 851, 851, 943, 943], "q = (0, 0, 1/2)": [71, 71, 87, 87, 104, 104, 117, 117, 137, 137, 139, 139, 165, 165, 171, 171, 184, 184, 185, 185, 196, 196, 219, 219, 222, 222, 226, 226, 228, 228, 251, 251, 261, 261, 265, 265, 267, 267, 281, 281, 288, 288, 292, 292, 315, 315, 324, 324, 331, 331, 338, 338, 377, 377, 410, 410, 446, 446, 461, 461, 480, 480, 491, 491, 512, 512, 539, 539, 542, 542, 558, 558, 594, 594, 621, 621, 650, 650, 697, 697, 745, 745, 762, 762, 784, 784, 809, 809, 815, 815, 818, 818, 846, 846, 939, 939], "q = (1/2, 1/2, 0)": [77, 77, 78, 78, 93, 93, 111, 111, 112, 112, 115, 115, 151, 151, 152, 152, 160, 160, 168, 168, 189, 189, 197, 197, 200, 200, 208, 208, 240, 240, 257, 257, 261, 261, 272, 272, 279, 279, 281, 281, 292, 292, 305, 305, 318, 318, 324, 324, 364, 364, 365, 365, 392, 392, 400, 400, 401, 401, 454, 454, 469, 469, 481, 481, 496, 496, 531, 531, 552, 552, 571, 571, 604, 604, 637, 637, 657, 657, 725, 725, 738, 738, 755, 755, 755, 755, 768, 768, 826, 826, 831, 831, 841, 841, 944, 944], "q = (1/2, 1/2, 1/2)": [85, 85, 97, 97, 111, 111, 115, 115, 118, 118, 146, 146, 152, 152, 154, 154, 182, 182, 201, 201, 218, 218, 226, 226, 231, 231, 233, 233, 234, 234, 236, 236, 245, 245, 261, 261, 264, 264, 266, 266, 287, 287, 293, 293, 306, 306, 308, 308, 347, 347, 364, 364, 382, 382, 393, 393, 456, 456, 458, 458, 471, 471, 494, 494, 501, 501, 526, 526, 554, 554, 560, 560, 598, 598, 630, 630, 651, 651, 712, 712, 739, 739, 752, 752, 788, 788, 788, 788, 824, 824, 827, 827, 838, 838, 941, 941], "q = (1/2, 0, 1/2)": [85, 85, 94, 94, 107, 107, 114, 114, 126, 126, 131, 131, 166, 166, 176, 176, 178, 178, 198, 198, 208, 208, 213, 213, 224, 224, 235, 235, 236, 236, 241, 241, 259, 259, 260, 260, 262, 262, 272, 272, 273, 273, 302, 302, 303, 303, 322, 322, 339, 339, 358, 358, 389, 389, 392, 392, 440, 440, 464, 464, 477, 477, 507, 507, 516, 516, 523, 523, 546, 546, 547, 547, 609, 609, 615, 615, 649, 649, 711, 711, 745, 745, 753, 753, 789, 789, 790, 790, 821, 821, 832, 832, 835, 835, 940, 940], "q = (0, 1/2, 1/2)": [89, 89, 97, 97, 98, 98, 117, 117, 124, 124, 134, 134, 136, 136, 177, 177, 181, 181, 194, 194, 218, 218, 218, 218, 223, 223, 233, 233, 236, 236, 242, 242, 246, 246, 262, 262, 273, 273, 279, 279, 282, 282, 304, 304, 312, 312, 318, 318, 327, 327, 345, 345, 386, 386, 402, 402, 437, 437, 465, 465, 489, 489, 496, 496, 500, 500, 528, 528, 543, 543, 560, 560, 604, 604, 626, 626, 651, 651, 697, 697, 739, 739, 762, 762, 782, 782, 811, 811, 815, 815, 822, 822, 841, 841, 940, 940]}, "dispersion_cm-1": {"(ζ, 0, 0)": {"ζ = 0": [0, 0, 0, 23, 91, 103, 104, 116, 118, 124, 125, 127, 140, 150, 153, 166, 174, "…", 826, 828, 846, 933, 948], "ζ = 1/4*": [32, 33, 41, 60, 87, 94, 99, 108, 112, 118, 127, 131, 141, 150, 156, "…", 828, 830, 843, 936, 946], "ζ = 1/2": [48, 48, 78, 78, 80, 80, 99, 99, 116, 116, 132, 132, 133, 133, 162, 162, 163, 163, 175, 175, 188, 188, 205, 205, 208, 208, 228, 228, 240, 240, "…", 799, 799, 811, 811, 829, 829, 836, 836, 941, 941]}, "(0, ζ, 0)": {"ζ = 0": [0, 0, 0, 23, 91, 103, 104, 117, 118, 123, 124, 127, 140, 148, 154, 166, 174, "…", 826, 846, 864, 933, 948], "ζ = 1/4*": [34, 40, 55, 64, 88, 103, 103, 104, 118, 123, 129, 129, 139, 140, 144, 164, "…", 828, 846, 859, 937, 946], "ζ = 1/2": [66, 66, 75, 75, 94, 94, 108, 108, 115, 115, 133, 133, 142, 142, 146, 146, 148, 148, 174, 174, 188, 188, 191, 191, 208, 208, 219, 219, 241, 241, "…", 792, 792, 818, 818, 827, 827, 851, 851, 943, 943]}, "(0, 0, ζ)": {"ζ = 0": [0, 0, 0, 23, 91, 103, 104, 116, 118, 123, 124, 127, 140, 148, 153, 166, 174, "…", 826, 846, 846, 933, 948], "ζ = 1/4*": [44, 46, 50, 95, 96, 102, 114, 116, 128, 134, 142, 149, 149, 154, 162, "…", 823, 845, 847, 935, 945], "ζ = 1/2": [71, 71, 87, 87, 104, 104, 117, 117, 137, 137, 139, 139, 165, 165, 171, 171, 184, 184, 185, 185, 196, 196, 219, 219, 222, 222, 226, 226, 228, 228, "…", 809, 809, 815, 815, 818, 818, 846, 846, 939, 939]}}, "density_of_states": {"bin_width_cm-1": 50, "percent_of_modes": [0, 5, 9, 9, 9, 12, 7, 6, 3, 6, 5, 3, 4, 2, 4, 6, 7, 0, 2]}, "mean_frequency_cm-1": 406, "mean_frequency_by_element_cm-1": {"Ga": 236, "Ge": 308, "O": 493}, "debye_temperature_of_the_mean_frequency_K": 778, "widest_gap_cm-1": 69, "branch_groups": [{"branches": 78, "range_cm-1": [0, 673], "kinetic_energy_percent": {"O": 56, "Ga": 30, "Ge": 14}}, {"branches": 16, "range_cm-1": [697, 864], "kinetic_energy_percent": {"O": 91}}, {"branches": 2, "range_cm-1": [933, 948], "kinetic_energy_percent": {"O": 93}}], "zero_point_energy_meV_per_atom": 75.5, "vibrational_free_energy_meV_per_atom": {"50 K": 75, "100 K": 74, "200 K": 66, "298 K": 51, "600 K": -28, "1000 K": -187}, "vibrational_entropy_J_per_K_mol_atoms": {"50 K": 1.0, "100 K": 4.0, "200 K": 11.2, "298 K": 17.6, "600 K": 32.0, "1000 K": 43.9}, "isochoric_heat_capacity_J_per_K_mol_atoms": {"50 K": 2.3, "100 K": 7.0, "200 K": 13.9, "298 K": 17.9, "600 K": 22.6, "1000 K": 24.0}, "isochoric_specific_heat_at_298_K_J_per_g_K": 0.491, "mean_on_site_force_constant_N_per_m": {"Ga": 301, "Ge": 597, "O": 282}, "rms_displacement_along_one_axis_at_298_K_Å": null, "rms_displacement_along_one_axis_at_0_K_Å": null, "rms_displacement_by_axis_at_298_K_Å": null}, "structure": {"cell": {"a": 8.12, "b": 8.286, "c": 5.842}, "sites": [["Ga", "4e", 0, 0, 0.2437], ["Ga", "4g", 0.1304, 0.3601, 0], ["Ge", "4g", 0.2464, 0.7511, 0], ["O", "4g", 0.0741, 0.1367, 0], ["O", "4g", 0.1003, 0.5983, 0], ["O", "4g", 0.4309, 0.638, 0], ["O", "8h", 0.229, 0.8732, 0.2439]], "relaxed_in": "r²SCAN", "starting_structure": "a calculated one from the Materials Cloud three-dimensional crystals database, as copied in the data set Massive Atomic Diversity"}, "ground_state": {"method": "r²SCAN", "program": "dft", "energy_above_hull_meV_per_atom": 14, "magnetic_order": "none"}, "notes_on_the_results": {"notes": ["The optical frequencies at Γ are without the shift of the longitudinal modes, which takes none above the highest.", "The zone's boundary is listed only where a wave doubles the cell. The softest mode there has 55% of its kinetic energy on O, 24% on Ge and 20% on Ga, and moves the atoms mostly along c. O moves furthest.", "A mode at Γ or on the zone's boundary is too soft, beside the calculation's noise, to be sure of its frequency or that it's real, so the displacements are unsettled and may be far off, and the sums at 50 to 200 K are less sure than the rest."]}, "run_times": {"this_property": ["r²SCAN single point (32 atoms, 64 k-points): 42 s on 4 vCPUs (AMD EPYC).", "r²SCAN single point, 125 runs: from 17 s (32 atoms, 64 k-points) to 63 s (64 atoms, 32 k-points) on 16 vCPUs, summing to 85 min.", "r²SCAN DFPT permittivity and Born charges with their ground state (32 atoms, 24 k-points, further k-points of its own for the field's response): 49 s on 16 vCPUs (AMD EPYC).", "phonopy, phonon spectrum and thermal properties from given force constants (32 atoms): 14 s on 4 vCPUs (Intel Xeon).", "phonopy, phonon density of states from given force constants (32 atoms): 3 s on 4 vCPUs (Intel Xeon).", "phonopy, phonon dispersion from given force constants (32 atoms): 2 s on 4 vCPUs (AMD EPYC).", "Together these used 23 vCPU-hours."]}}